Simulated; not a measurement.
{"formula": "Na2OsCl6", "space_group": "R-3", "property": "band gap", "method": {"name": "HSE06, without phonons or spin–orbit coupling", "program": "dft", "known_error": "In our one test on a magnet of a 4d or 5d metal HSE06's gap was about 2 eV wider than the measured one, and in 44 magnetic insulators of 3d metals it missed by 0.7 eV on average."}, "notes": ["Whether the gap is direct is judged in the zone of the magnetic cell, which is twice as large as the crystal's primitive cell and folds its bands.", "Spin–orbit coupling, which is left out, may change this gap.", "The remaining notes are on the crystal's structure and ground state.", "The magnetic orders were compared without spin–orbit coupling, which is strong on Os, and can change which is lowest.", "r²SCAN+rVV10 can choose the wrong magnetic order, or give one to a crystal that really has none."], "caution": "The crystal's structure or ground state is in some doubt; see the notes after the results.", "structure": {"cell": {"a": 6.661, "c": 16.498}, "sites": [["Na", "6c", 0, 0, 0.3059], ["Os", "3a", 0, 0, 0], ["Cl", "18f", 0.0447, 0.3075, 0.0819]], "relaxed_in": "r²SCAN+rVV10", "starting_structure": "a calculated one, made by putting other elements into a structure from the Materials Project or the Crystallography Open Database and relaxing it with the learned potential PET-OMat"}, "values": {"band_gap_eV": 1.59, "gap_type": "indirect", "least_direct_gap_eV": 1.66, "band_gap_with_spin_orbit_eV": null}, "ground_state": {"method": "r²SCAN+rVV10", "program": "dft", "energy_above_hull_meV_per_atom": 18, "band_gap_eV": 0.45, "band_gap_with_spin_orbit_eV": 0.46, "magnetic_order": "antiferromagnetic"}, "notes_on_the_results": {"notes": ["HSE06 with spin–orbit coupling isn't set up here for magnets. The change that the coupling makes in r²SCAN+rVV10 would leave a gap of 1.60 eV, but what it does to this partly filled shell there needn't hold in HSE06.", "The remaining notes are on the crystal's structure and ground state.", "The crystal lies 18 meV per atom above another structure of this formula, one from Alexandria in space group P2_1/c.", "In its magnetic order, a distortion strains the crystal by up to 0.9% and shifts atoms by up to 0.02 Å, which is averaged out in the structure that is given.", "By the formula's charges, its Os has four 5d electrons, and in an octahedron spin–orbit coupling usually leaves such an ion with no moment (J = 0). So the real crystal may well have no moments on Os, and no order of them. In our tests K₂OsBr₆ and Ba₂YIrO₆ kept their moments even with the coupling, though both are really non-magnetic (Warzanowski et al., doi:10.1103/PhysRevB.108.125120, 2023; and Hammerath et al., arXiv:1707.06027, 2017)."]}, "run_times": {"this_property": ["HSE06 single point with band energies (18 atoms, 18 k-points, bands at 8 k-points, spin-polarised): 71 s on 16 vCPUs (Intel Xeon)."]}}